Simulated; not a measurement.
{"formula": "LaMgInSe3", "space_group": "Cmcm", "property": "relaxed structure and formation energy", "method": {"name": "r²SCAN+rVV10", "program": "dft"}, "notes": ["A learned potential took the relaxation's first steps, and DFT finished it. No distortion of lower symmetry was looked for, except any that an order of spins or orbitals brings, so the crystal may be unstable against one.", "The hull is built from a list of measured and predicted phases of these elements, in the same method. Most of those were relaxed by a learned potential and then loosely by DFT, which in a few left the potential's cell as it was.", "A label such as Se1 counts that element's sites, in the structure's order.", "Our list of phases has no other structure of this formula, so none was compared.", "The gap in r²SCAN+rVV10 is typically 20 to 30% too narrow, by our tests."], "caution": "Some of these results are doubtful; see the notes after them.", "structure": {"cell": {"a": 4.379, "b": 13.815, "c": 11.713}, "sites": [["La", "4a", 0, 0, 0], ["Mg", "4c", 0, 0.4617, 0.25], ["In", "4c", 0, 0.751, 0.25], ["Se", "4c", 0, 0.0669, 0.25], ["Se", "8f", 0, 0.3632, 0.068]], "relaxed_in": "r²SCAN+rVV10", "before_relaxation": {"source": "a calculated one from the Open Quantum Materials Database", "space_group": "Cmcm", "cell": {"a": 4.381, "b": 14.299, "c": 11.767}, "sites": [["La", "4a", 0, 0, 0], ["Mg", "4c", 0, 0.4641, 0.25], ["In", "4c", 0, 0.7543, 0.25], ["Se", "4c", 0, 0.067, 0.25], ["Se", "8f", 0, 0.3672, 0.0686]]}}, "values": {"formation_energy_eV_per_atom": -1.421, "energy_above_hull_meV_per_atom": 161, "cohesive_energy_eV_per_atom": 4.22, "band_gap_eV": 1.92, "gap_is_direct": false, "least_direct_gap_eV": 2.01, "density_g_per_cm3": 4.83, "volume_Å3_per_atom": 29.53, "magnetic_order": "none", "dimensions_of_bonding": 3, "is_polar": false, "nearest_neighbours_Å": {"Mg–Se": 2.53, "La–Se": 3.0, "In–Se": 3.36}, "neighbours": {"La": "6 Se (4 at 3.00 and 2 at 3.07 Å) [LaSe₆ octahedron, angles 86 to 94°]", "Mg": "4 Se (2 at 2.53 and 2 at 2.63 Å) and 2 In at 3.64 Å [MgSe₄ tetrahedron, angles 107 to 115°]", "In": "6 Se (2 at 3.36 and 4 at 3.43 Å) and 2 Mg at 3.64 Å [InSe₆ trigonal prism; 2 more Se at 4.04 Å]", "Se1": "2 Mg at 2.63 Å (113° apart), 2 La at 3.07 Å and 2 In at 3.36 Å", "Se2": "1 Mg at 2.53 Å, 2 La at 3.00 Å and 2 In at 3.43 Å"}, "shortest_distances_of_other_pairs_Å": {"La–Mg": 3.69}, "lowest_mixture_of_other_formulas": [{"formula": "La2Se3", "space_group": "Pnma", "share_of_atoms": 0.417, "formation_energy_eV_per_atom": -2.356, "structure_is_by_analogy": true}, {"formula": "MgSe", "space_group": "Fm-3m", "share_of_atoms": 0.333, "formation_energy_eV_per_atom": -1.473, "structure_is_from": "the Materials Project"}, {"formula": "InSe", "space_group": "R3m", "share_of_atoms": 0.167, "formation_energy_eV_per_atom": -0.654, "structure_is_from": "the Materials Project"}, {"formula": "In", "share_of_atoms": 0.083}], "energy_above_that_mixture_meV_per_atom": 161}, "notes_on_the_results": {"notes": ["In a separate calculation of its elastic constants at 0 K, a strain lowered the structure's energy, so it came out mechanically unstable. These values are for it undistorted.", "Through its 6 Se, La shares edges with 2 La, 4 Mg and 2 In, and corners with 2 La (La–Se–La 145°) and 8 In. Through its 4 Se, Mg shares edges with 4 La and 3 In, and corners with 2 Mg (Mg–Se–Mg 113°) and 2 In. Through its 6 Se, In shares faces with 2 In, edges with 2 La and 3 Mg, and corners with 8 La and 2 Mg.", "The formation energy is relative to double hcp La, hcp Mg, fcc In and trigonal Se.", "No moments survive from a start with parallel spins.", "The band gap is indirect, from Γ to the zone-boundary point k = (0, 1, 0). The least direct gap lies at the zone-boundary point k = (0, 1, 0). Here k is in the reciprocal axes of the conventional cell."], "on_the_method": {"known_error": "On compounds with a large volume per atom in our tests, it missed measured formation enthalpies by 0.06 eV per atom and volumes by 1.7% on average. Its competing phases and elements may have used any of our builds. Put on one zero, their energies agreed within 0.13 meV per atom in nine of ten, but about one magnetic run in fifty ended in another state."}}, "run_times": {"relaxation_and_ground_state": ["The learned potential PET-MAD, first guess at the structure, which DFT may not use (12 atoms): 11 s on 4 vCPUs (Intel Xeon).", "r²SCAN+rVV10 single point (12 atoms, 24 k-points, spin-polarised): 19 s on 4 vCPUs (AMD EPYC).", "r²SCAN+rVV10 relaxation (12 atoms, 24 k-points, 8 steps): 24 s on 4 vCPUs (AMD EPYC).", "r²SCAN+rVV10 relaxation (12 atoms, 108 k-points, 3 steps): 15 s on 16 vCPUs (AMD EPYC).", "r²SCAN+rVV10 single point with band energies (12 atoms, 24 k-points, bands at 57 k-points): 10 s on 16 vCPUs (AMD EPYC).", "r²SCAN+rVV10 single point with band energies, 2 runs (12 atoms, 24 k-points, bands at 8 k-points): 9 to 10 s each on 4 vCPUs (AMD EPYC).", "Together these used 12 vCPU-minutes."]}}